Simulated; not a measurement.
{"formula": "La2Hf2O7", "space_group": "Fd-3m", "property": "relaxed structure and ground state", "method": {"name": "optB86b-vdW", "program": "VASP 6.6.1", "in_general": "The crystal is relaxed with density functional theory in VASP, a plane-wave PAW code, using optB86b-vdW, a nonlocal van der Waals functional, with spin. DFT starts from a learned potential's guess (PET-MAD or PET-OMat) where that lies near the starting structure, and from the starting structure too where the guess goes far. A few collinear magnetic orders are tried wherever a moment survives, and the relaxation keeps the starting symmetry unless such an order lowers it. All this is at 0 K, for perfectly ordered crystals, without zero-point energy, spin–orbit coupling or a Hubbard U. VASP gives the energies, forces and stresses, and our own optimiser moves the atoms and the cell, with the stress corrected for the finite cutoff."}, "structure": {"origin_choice": 2, "cell": {"a": 10.765}, "sites": [["La", "16c", 0, 0, 0], ["Hf", "16d", 0.5, 0.5, 0.5], ["O", "8a", 0.125, 0.125, 0.125], ["O", "48f", 0.4191, 0.125, 0.125]], "relaxed_in": "optB86b-vdW", "starting_structure": "a calculated one from the Materials Project", "before_relaxation": {"space_group": "Fd-3m", "origin_choice": 2, "cell": {"a": 10.739}, "sites": [["La", "16c", 0, 0, 0], ["Hf", "16d", 0.5, 0.5, 0.5], ["O", "8a", 0.125, 0.125, 0.125], ["O", "48f", 0.4205, 0.125, 0.125]]}}, "values": {"volume_Å3_per_atom": 14.18, "density_g_per_cm3": 7.95, "formation_energy_eV_per_atom": -3.745, "band_gap_eV": 4.24, "least_direct_gap_eV": 4.31, "magnetic_order": "none"}, "notes_on_the_results": {"notes": ["Relaxed La₂Hf₂O₇: space group Fd-3m, 22 atoms in the primitive cell, 14.18 Å³ per atom, 7.95 g/cm³", "Neighbours: La has 8 O (2 at 2.33 and 6 at 2.63 Å, the nearest two 180° apart). Hf has 6 O at 2.09 Å [HfO₆ octahedron, angles 83 to 97°]. O1 has 4 La at 2.33 Å. O2 has 2 Hf at 2.09 Å (131° apart) and 2 La at 2.63 Å. The shortest La–La distance is 3.81 Å, La–Hf 3.81 Å and Hf–Hf 3.81 Å.", "Formation energy: −3.745 eV per atom, from double hcp La (space group P6_3/mmc), hcp Hf (space group P6_3/mmc) and O₂ molecules.", "Magnetism: no moments survive from a start with parallel spins.", "Band gap (optB86b-vdW): 4.24 eV, indirect, from Γ to a point near k = (0.89, 0, 0). The least direct gap is 4.31 eV, at X. Here k is in the reciprocal axes of the conventional cell."]}, "run_times": {"this_calculation": ["The learned potential PET-MAD, first guess at the structure, which DFT may not use (22 atoms): 8 s on 4 vCPUs (AMD EPYC).", "VASP, optB86b-vdW single point, 2 runs (22 atoms): 75 s (16 k-points, spin-polarised, light settings) and 1.7 min (4×4×4 k-mesh) on 32 vCPUs.", "The learned potential PET-OMat, finite-difference Hessian to precondition DFT's relaxation (22 atoms): 11 s on 4 vCPUs (AMD EPYC).", "VASP, optB86b-vdW relaxation (22 atoms, 16 k-points, 3 steps): 2.5 min on 32 vCPUs (AMD EPYC).", "VASP, optB86b-vdW single point with band energies (22 atoms, 3×3×3 k-mesh, bands at 31 k-points): 6.7 min on 32 vCPUs (AMD EPYC).", "Together these used 6.5 vCPU-hours."]}}